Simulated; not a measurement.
{"formula": "NH4Zn(HPO4)(H2PO4)", "space_group": "P2_1/c", "property": "Bader charges", "method": {"name": "r²SCAN+rVV10, with Bader's analysis of the density", "program": "our DFT code", "known_error": "In our tests on over 100 crystals, our DFT code's and VASP's mean charges of an element differed by 0.01 e in the median, and by about 0.3 e at most, in perchlorates, where our DFT code's match a calculation with all the electrons."}, "notes": ["Sites are numbered by element in the order of the structure's list, and are given only where an element's atoms differ by 0.05 e or more.", "A Bader charge is not an oxidation state: in a salt it's usually smaller, and in an alloy it also counts how the atoms share the space.", "Our own script averages the atoms' charges, and gives any maximum of the density on a bond between two like atoms of a non-metal or metalloid to those atoms.", "The remaining notes are on the crystal's structure and ground state.", "The gap in r²SCAN+rVV10 is typically 20 to 30% too narrow, by our tests."], "structure": {"cell": {"a": 7.528, "b": 13.106, "c": 8.737, "beta": 121.97}, "sites": [["N", "4e", 0.1763, 0.2482, 0.0472], ["H", "4e", -0.0083, 0.1243, 0.2153], ["H", "4e", 0.0665, 0.1967, 0.9589], ["H", "4e", 0.1048, 0.1909, 0.5667], ["H", "4e", 0.2672, 0.2265, 0.4996], ["H", "4e", 0.2525, 0.5986, 0.6882], ["H", "4e", 0.2727, 0.2146, 0.1701], ["H", "4e", 0.4319, 0.6631, 0.042], ["Zn", "4e", 0.3571, 0.5019, 0.2424], ["P", "4e", 0.1077, 0.5344, 0.8334], ["P", "4e", 0.3924, 0.6704, 0.505], ["O", "4e", 0.0972, 0.0637, 0.684], ["O", "4e", 0.1246, 0.0816, 0.3095], ["O", "4e", 0.1133, 0.5943, 0.6811], ["O", "4e", 0.1621, 0.6951, 0.3931], ["O", "4e", 0.301, 0.563, 0.0157], ["O", "4e", 0.4484, 0.6126, 0.6806], ["O", "4e", 0.4816, 0.612, 0.4096], ["O", "4e", 0.5208, 0.7256, 0.0674]], "relaxed_in": "r²SCAN+rVV10", "starting_structure": "a measured one from the Crystallography Open Database"}, "values": {"mean_charges_e": {"N": -1.16, "H": 0.58, "Zn": 1.41, "P": 3.88, "O": -1.51}, "charges_of_unlike_sites_e": {"H1": 0.68, "H2": 0.52, "H3": 0.5, "H4": 0.51, "H5": 0.67, "H6": 0.5, "H7": 0.67, "O1": -1.53, "O2": -1.51, "O3": -1.48, "O4": -1.54, "O5": -1.51, "O6": -1.5, "O7": -1.52, "O8": -1.47}, "mean_basin_volumes_Å3": {"N": 14.8, "H": 2.0, "Zn": 10.9, "P": 2.8, "O": 16.9}}, "ground_state": {"method": "r²SCAN+rVV10", "program": "our DFT code", "energy_above_hull_meV_per_atom": 3, "magnetic_order": "none"}, "notes_on_the_results": {"notes": ["The remaining notes are on the crystal's structure and ground state.", "Its volume ends 7% smaller and its cell's c ends 6% shorter than in the measured structure from which it began. The calculation leaves out thermal and zero-point expansion."]}, "run_times": {"this_property": ["Our DFT code, r²SCAN+rVV10 single point with Bader charges (76 atoms, 60 k-points): 58 s on 16 vCPUs (AMD EPYC)."]}}